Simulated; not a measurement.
{"formula": "BaCoV2O8", "space_group": "P-3", "property": "magnetic ordering temperature, exchange couplings and magnons", "method": {"name": "r²SCAN+U (U = 2.3 eV on Co and 1 eV on V) fit to collinear orders' energies, with a classical Monte Carlo", "program": "The DFT code and UppASD 6.0.2", "known_error": "On oxides and fluorides with a U it was mostly too low, and came within a quarter of the measured ordering temperature for 7 of 9 in our first test but only 1 of 11 in a second, where it gave 0.1 to 2 times the measured one, and it was far too high for a ferromagnetic iodide."}, "notes": ["These values belong to the calculated collinear order, which may well not be the real one, and another order would have others.", "The couplings are from the energies of collinear orders, with the relaxed crystal held. 6 runs were made, in cells of up to 24 atoms. The k-meshes have 32 to 36 points.", "The model leaves out anisotropy, which can hold a collinear order against a small gain.", "The Curie–Weiss temperature is much rougher than an ordering temperature, and can have the wrong sign where couplings compete.", "A coupling's neighbours are the number of such pairs that an atom of its first site has, on average.", "With the same couplings, quantum spins S would have mean-field and Curie–Weiss temperatures (S + 1)/S times as large as these classical ones.", "With a U the couplings and magnons may still be too strong. Classical spins order too low, which can hide that in the temperature.", "The remaining notes are on the crystal's structure and ground state.", "In our tests on oxides, the gap in r²SCAN with a U missed measured ones by 0.5 eV on average, and was about as often too wide as too narrow.", "r²SCAN+U can choose the wrong magnetic order, or give one to a crystal that really has none."], "caution": "Some of these results are doubtful; see the notes after them.", "values": {"curie_temperature_K": null, "mean_field_temperature_K": null, "curie_weiss_temperature_K": 2.7, "model_keeps_the_order": false, "magnon_bandwidth_meV": null, "mean_spins_with_what_they_induce_μB": {"Co": 1.0}, "chief_couplings": [{"pair": "Co–Co", "distance_Å": 5.11, "neighbours": 6, "J_meV": 0.15}, {"pair": "Co–Co", "distance_Å": 7.21, "neighbours": 2, "J_meV": -0.07}, {"pair": "Co–Co", "distance_Å": 8.84, "neighbours": 6, "J_meV": -0.01}]}, "structure": {"cell": {"a": 5.106, "c": 7.211}, "sites": [["Ba", "1a", 0, 0, 0], ["Co", "1b", 0, 0, 0.5], ["V", "2d", "1/3", "2/3", 0.2891], ["O", "2d", "1/3", "2/3", 0.0595], ["O", "6g", 0.0417, 0.31, 0.3477]], "relaxed_in": "r²SCAN+U (U = 2.3 eV on Co and 1 eV on V)", "starting_structure": "a calculated one from the Alexandria database"}, "ground_state": {"method": "r²SCAN+U", "program": "dft", "energy_above_hull_meV_per_atom": 83, "magnetic_order": "ferromagnetic", "kind_of_order_is_decided_in_this_method": false}, "notes_on_the_results": {"notes": ["They are fitted to E = −Σ J e·e over pairs of unit vectors, so a positive J favours parallel spins. There are 3 couplings, out to 8.8 Å, which take in those of longer bonds. The fit has no separate term for 2 bonds within that reach, the shortest at 8.84 Å, so their couplings are either missing or taken in by others. They have as many terms as there are energies, so nothing tests the fit. One of the orders lies 0.18 meV per spin below the calculated order.", "All of one atom's couplings add up to: Co +0.71 meV.", "Cooled in UppASD, the model ends in another collinear order, 0.18 meV per spin below this order. That gain is 34.0% of the cooled state's energy. In that state the Co–Co pairs at 7.21 Å that are parallel in this order have a mean cosine of −1.00, and the Co–Co pairs at 8.84 Å that are parallel in this order have a mean cosine of −1.00.", "In a classical Monte Carlo (UppASD) the cooled state orders at 3.1 K, against 4.2 K in mean field. Since that state isn't the collinear order that was calculated, neither of its temperatures is given as a value.", "The remaining notes are on the crystal's structure and ground state.", "The magnetic order is undecided, since the lowest states are too close to rank with confidence."]}, "run_times": {"this_property": ["r²SCAN+U single point, 4 runs (24 atoms, spin-polarised): from 10 s (32 k-points) to 18 s (36 k-points) on 16 vCPUs (AMD EPYC), summing to 53 s.", "r²SCAN+U single point, 2 runs (24 atoms, 36 k-points, spin-polarised): 19 to 23 s each on 4 vCPUs (AMD EPYC).", "UppASD, classical Heisenberg Monte Carlo temperature scan with the model's ground state (1 spin and 7 couplings per cell, supercells of some thousands of spins): 32 s on 16 vCPUs (AMD EPYC).", "Together these used 25 vCPU-minutes."]}}